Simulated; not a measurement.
{"formula": "RuS2", "space_group": "Pa-3", "property": "the gap and the moments in a hybrid functional", "method": {"name": "a hybrid functional, starting from the crystal as relaxed in r²SCAN", "program": "dft", "settings": {"hybrid": "PBE0"}, "run_in": "PBE0", "as_run": ["The DFT code calculated the crystal as relaxed in r²SCAN, with no atom moved, in PBE0, which has 25% exact exchange at every range, with the rest of exchange and correlation from PBE."], "in_general": "Bands and any moments are made self-consistent in the hybrid from the ground state's magnetic order, with atoms held and without spin–orbit coupling. The less a crystal screens, the more exact exchange it needs. In our tests against 125 nonmagnetic solids' measured gaps, HSE06 was mostly nearer where PBE0 gave under 5 eV, which averaged 0.5 too wide. PBE0 was nearer above. Beyond 6.5 eV both fell short. The DFT code gives the levels and the moments, and our own scripts find the band edges among them."}, "notes": ["The DFT code calculated the crystal as relaxed in r²SCAN, with no atom moved, in PBE0, which has 25% exact exchange at every range, with the rest of exchange and correlation from PBE."], "values": {"band_gap_by_PBE0_in_eV": 2.43}, "structure": {"cell": {"a": 5.632}, "sites": [["Ru", "4a", 0, 0, 0], ["S", "8c", 0.3878, 0.3878, 0.3878]], "relaxed_in": "r²SCAN", "starting_structure": "a measured one from the Crystallography Open Database"}, "notes_on_the_results": {"notes": ["Band gap (PBE0): 2.43 eV, indirect, from a point near k = (0.45, 0, 0) to Γ. The least direct gap is 2.81 eV, at Γ. r²SCAN's own gap is 0.87 eV, and its least direct gap is 1.14 eV. Here k is in the reciprocal axes of the conventional cell."]}, "run_times": {"this_calculation": ["PBE0 single point (12 atoms, 5×5×5 k-mesh): 16 s on 16 vCPUs (AMD EPYC).", "PBE0 single point with band energies (12 atoms, 5×5×5 k-mesh, bands at 5 k-points): 2.0 min on 16 vCPUs (Intel Xeon).", "Together these used 37 vCPU-minutes."]}}